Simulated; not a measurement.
{"formula": "CaU(PO4)2", "space_group": "Pnma", "property": "relaxed structure and formation energy", "method": {"name": "r²SCAN+U (U = 1 eV on uranium)", "program": "dft", "known_error": "On oxides and halides of Ce and uranium in our tests, it missed measured formation enthalpies by 0.04 eV per atom on average."}, "notes": ["A learned potential took the relaxation's first steps, and DFT finished it. No distortion of lower symmetry was looked for, except any that an order of spins or orbitals brings, so the crystal may be unstable against one.", "The values with spin–orbit coupling rest on a further run, with no atom moved and the spins started along c. All the others leave it out.", "The hull is built from a list of measured and predicted phases of these elements, in the same method. Most of those were relaxed by a learned potential and then loosely by DFT, which in a few left the potential's cell as it was.", "The energies of the metals with a U, and of O₂, F₂ and Cl₂, each have a shift that is fitted to measured formation enthalpies.", "A label such as P1 counts that element's sites, in the structure's order.", "The moments on uranium are the spins alone, without the orbital moment, which opposes the spin and is usually as large or larger. The real moments on uranium, and their order, may be quite different, or they may vanish.", "Uranium has no stable isotope, so this crystal is radioactive.", "The formation energy isn't corrected for spin–orbit coupling.", "In our tests on UO₂, CeO₂ and CeF₃, the gap in r²SCAN+U was about 1 to 3 eV too narrow (against the measured gaps in Chen and Kaltsoyannis, J. Phys. Chem. C 126, 11426, 2022; Lukens et al., Chemical Science, 2023; and Itoh et al., Journal of Luminescence, 2009).", "With spin–orbit coupling a gap in r²SCAN+U is usually too narrow, so it needn't be nearer the real one than the gap without.", "r²SCAN+U can choose the wrong magnetic order, or give one to a crystal that really has none."], "caution": "Some of these results are doubtful; see the notes after them.", "structure": {"cell": {"a": 13.954, "b": 6.97, "c": 6.156}, "sites": [["Ca", "4c", 0.1193, 0.25, 0.1063], ["U", "4c", 0.3727, 0.25, 0.8713], ["P", "4c", 0.1287, 0.25, 0.6015], ["P", "4c", 0.3714, 0.25, 0.3711], ["O", "4c", 0.034, 0.25, 0.7302], ["O", "4c", 0.2099, 0.25, 0.7699], ["O", "4c", 0.2876, 0.25, 0.208], ["O", "4c", 0.4611, 0.25, 0.2254], ["O", "8d", 0.1329, 0.0733, 0.4512], ["O", "8d", 0.1295, 0.5775, 0.0285]], "relaxed_in": "r²SCAN+U (U = 1 eV on uranium)", "before_relaxation": {"source": "a measured one from the Crystallography Open Database", "space_group": "Pnma", "cell": {"a": 13.926, "b": 6.958, "c": 6.136}, "sites": [["Ca", "4c", 0.1171, 0.25, 0.1078], ["U", "4c", 0.3714, 0.25, 0.8755], ["P", "4c", 0.1269, 0.25, 0.6056], ["P", "4c", 0.3703, 0.25, 0.3748], ["O", "4c", 0.0325, 0.25, 0.735], ["O", "4c", 0.2081, 0.25, 0.7748], ["O", "4c", 0.2868, 0.25, 0.2068], ["O", "4c", 0.4596, 0.25, 0.2304], ["O", "8d", 0.1311, 0.0725, 0.4547], ["O", "8d", 0.1312, 0.5781, 0.033]]}}, "values": {"formation_energy_eV_per_atom": -3.147, "energy_above_hull_meV_per_atom": 0, "band_gap_eV": 1.71, "gap_is_direct": false, "least_direct_gap_eV": 1.73, "density_g_per_cm3": 5.19, "volume_Å3_per_atom": 12.48, "magnetic_order": "ferromagnetic", "kind_of_order_is_decided_in_this_method": false, "net_moment_μB_per_formula_unit": 2.0, "band_gap_with_spin_orbit_eV": 1.57, "dimensions_of_bonding": 3, "is_polar": false, "nearest_neighbours_Å": {"P–O": 1.54, "U–O": 2.31, "Ca–O": 2.34}, "neighbours": {"Ca": "8 O at 2.34 to 2.60 Å", "U": "8 O at 2.31 to 2.50 Å", "P1 and P2": "4 O at 1.54 Å", "O1, O2, O3, O4, O5 and O6": "1 P at 1.54 Å, 1 U at 2.31 to 2.50 Å and 1 Ca at 2.34 to 2.60 Å"}, "shortest_distances_of_other_pairs_Å": {"Ca–U": 3.82}, "lowest_mixture_of_other_formulas": [{"formula": "U2O(PO4)2", "space_group": "Cmce", "share_of_atoms": 0.542, "formation_energy_eV_per_atom": -3.119, "structure_is_from": "the Materials Project"}, {"formula": "Ca2P2O7", "space_group": "P4_1", "share_of_atoms": 0.458, "formation_energy_eV_per_atom": -3.098}], "energy_above_that_mixture_meV_per_atom": -38}, "measured": ["Measured at an unlisted temperature: a = 13.926 Å, b = 6.958 Å and c = 6.136 Å (Dusausoy et al., European Journal of Mineralogy 8, 667, 1996; COD 9005283). The relaxed volume is 0.7% larger. In the measured cell, the relaxed fractional coordinates put every atom within 0.04 Å of its measured place.", "Measured: volume 12.39 Å³/atom (diffraction)."], "notes_on_the_results": {"notes": ["The lowest orders that were compared lie within 1 meV per magnetic atom of each other, so in this method the crystal would order only below about 10 K, if at all, unless other pairs of spins couple more strongly.", "Through its 8 O, Ca shares edges with 3 U and 2 P, and corners with 2 U and 4 P. Through its 8 O, U shares edges with 3 Ca and 2 P, and corners with 2 Ca and 4 P. Through its 4 O, P1 shares edges with 2 Ca, and corners with 4 U. Through its 4 O, P2 shares edges with 2 U, and corners with 4 Ca.", "The formation energy is relative to fcc Ca, uranium's fitted energy, black P (measured enthalpies usually start from red P or else from white P, which lies higher) and O₂'s fitted energy.", "Learned potentials relaxed some other structures of this formula and put them higher, and DFT didn't calculate them, so one may still be lower. The nearest is in space group P-1, and is estimated to lie about 15 meV per atom higher.", "The relaxed crystal is itself among the listed phases, one from the Materials Project, and the Materials Project or the COD lists a sample in its space group.", "The magnetic order is undecided, since the lowest states are too close to rank with confidence.", "Occupations of the f shells' natural orbitals, out of 1 for each spin, with U = 1 eV on uranium: U, majority 1.00, 0.99, 0.08 × 2, 0.06 × 2, 0.05 and minority 0.07, 0.06, 0.05 × 3, 0.03, 0.02. These 5f orbitals are found without spin–orbit coupling, which would mix them, so the real states are combinations of them.", "The electrons with a U may settle in several states, and this is the lowest that a search found in this cell.", "The band gap is indirect, from the zone-boundary point k = (0, 0.5, 0.5) to Γ. Both edges of the gap belong to the majority spin. The least direct gap within one spin lies at Γ. Here k is in the reciprocal axes of the conventional cell.", "Its band edges weren't searched for again with spin–orbit coupling, so its gap with that may be too wide."]}, "run_times": {"relaxation_and_ground_state": ["The learned potential PET-OMat, first guess at the structure, which DFT may not use (48 atoms): 11 s on 4 vCPUs (Intel Xeon).", "r²SCAN+U single point, 21 runs (spin-polarised): from 31 s (48 atoms, 18 k-points, light settings) to 3.0 min (48 atoms, 64 k-points) on 16 vCPUs (AMD EPYC), summing to 24 min.", "r²SCAN+U single point, 3 runs (48 atoms, light settings): from 40 s (18 k-points) to 74 s (8 k-points, spin-polarised) on 4 vCPUs (AMD EPYC), summing to 3.0 min.", "r²SCAN+U search for the lowest filling of the orbitals (48 atoms, 8 k-points, spin-polarised, light settings): 2.8 min on 16 vCPUs (AMD EPYC).", "r²SCAN+U search for the lowest filling of the orbitals (48 atoms, 8 k-points, spin-polarised, light settings): 72 s on 4 vCPUs (AMD EPYC).", "r²SCAN+U relaxation (48 atoms, 18 k-points, spin-polarised, 8 steps): 5.0 min on 16 vCPUs (AMD EPYC).", "r²SCAN+U single point with band energies, 3 runs (48 atoms, spin-polarised): from 65 s (12 k-points, bands at 19 k-points) to 3.8 min (64 k-points, bands at 49 k-points) on 16 vCPUs (AMD EPYC), summing to 6.6 min.", "r²SCAN+U+SOC single point with band energies (48 atoms, 12 k-points, bands at 19 k-points): 12 min on 16 vCPUs (AMD EPYC).", "Together these used 14 vCPU-hours."]}}